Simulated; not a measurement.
{"formula": "Sr2CuO2I", "space_group": "R-3m", "property": "spin–orbit splittings at the band edges", "method": {"name": "r²SCAN with spin–orbit coupling", "program": "dft", "known_error": "In our tests on 11 semiconductors with no atom heavier than tellurium, r²SCAN's split-off energies were typically 5% under the measured ones (in Carrier and Wei, arXiv:cond-mat/0403409), while its gaps are usually too narrow, and its spin splittings have had only one test against measurement (Sakano et al., arXiv:1205.3005)."}, "notes": ["The bands, and so the gap, were made self-consistent with spin–orbit coupling, with no atom moved.", "The crystal has an inversion, which with time reversal keeps every level twofold, so no band's spins are split.", "Coordinates of k are in the reciprocal axes of the conventional cell.", "The remaining notes are on the crystal's structure and ground state.", "r²SCAN binds monovalent Cu in oxides too weakly against divalent Cu and the metal, by about 0.1 eV for each Cu atom in our test against measurement. So it makes Cu₂O unstable against CuO and Cu, though the real one is stable.", "r²SCAN puts Cu's and Ag's filled d levels too high, so such a compound's gap is typically 0.8 to 1.5 eV too narrow, and can close."], "values": {"r²SCAN_gap_without_the_coupling_eV": 2.77, "r²SCAN_gap_with_the_coupling_eV": 2.76, "valence_top_at": "zone-boundary point k = (0.5, 0, 0.5)", "conduction_bottom_at": "zone-boundary point k = (0.5, 0, 0.5)", "valence_spin_splitting_meV": 0, "valence_spin_splitting_coefficient_α_eV_Å": 0, "conduction_spin_splitting_meV": 0, "conduction_spin_splitting_coefficient_α_eV_Å": 0}, "structure": {"cell": {"a": 4.102, "c": 29.565}, "sites": [["Sr", "6c", 0, 0, 0.2522], ["Cu", "3a", 0, 0, 0], ["O", "6c", 0, 0, 0.0606], ["I", "3b", 0, 0, 0.5]], "relaxed_in": "r²SCAN", "starting_structure": "a calculated one, made by putting other elements into a structure from the Materials Project or the Crystallography Open Database and relaxing it with the learned potential PET-OMat"}, "ground_state": {"method": "r²SCAN", "program": "dft", "energy_above_hull_meV_per_atom": 14, "magnetic_order": "none"}, "notes_on_the_results": {"notes": ["Without the coupling, neither edge is a threefold level that lies clear of the other bands, so no split-off energy is given."]}, "run_times": {"this_property": ["r²SCAN+SOC single point with band energies (6 atoms, 100 k-points, with a search for the band edges over many further k-points): 9 s on 16 vCPUs (Intel Xeon)."]}}